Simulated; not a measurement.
{"formula": "NH4AuWSe4", "space_group": "I-4", "property": "refractive index and optical absorption", "method": {"name": "r²SCAN+rVV10 by independent particles, moved to HSE06's gap, without excitons, local fields, phonons or spin–orbit coupling", "program": "dft", "known_error": "In our tests on 54 crystals with direct gaps over 1.2 eV, it missed the refractive index measured below the gap by 3% on average, while Abbe numbers were about a quarter too high, and absorption near the edge was often only half the measured."}, "notes": ["The onsets share the error of HSE06's gap. In our tests on 150 semiconductors to which it gave 1 to 4 eV, HSE06 missed the measured gap by 0.3 eV on average, and was up to about 1 eV too narrow in ionic ones.", "Coordinates of k are in the reciprocal axes of the conventional cell.", "The remaining notes are on the crystal's structure and ground state.", "The gap in r²SCAN+rVV10 is typically 20 to 30% too narrow, by our tests."], "values": {"refractive_index_at_long_wavelengths": 2.77, "electronic_permittivity": 7.66, "refractive_index_at_589_nm": 4.37, "refractive_index_at_589_nm_by_polarisation": {"across c": 4.41, "along c": 4.29}, "birefringence_at_long_wavelengths": 0.128, "birefringence_at_589_nm": 0.126, "abbe_number": null, "onset_of_direct_absorption_at_1_per_μm_eV": 2.09, "onset_above_band_gap_eV": 0.4, "onset_of_direct_absorption_at_10_per_μm_eV": 2.1, "direct_absorption_at_589_nm_per_μm": 13, "efficiency_of_an_ideal_solar_cell_0.5_μm_thick_by_direct_absorption_percent": 16.1}, "structure": {"cell": {"a": 8.268, "c": 5.78}, "sites": [["N", "2a", 0, 0, 0], ["H", "8g", 0.0427, 0.0931, 0.8992], ["Au", "2c", 0, 0.5, 0.25], ["W", "2d", 0, 0.5, 0.75], ["Se", "8g", 0.1229, 0.708, 0.5346]], "relaxed_in": "r²SCAN+rVV10", "starting_structure": "a calculated one from the Open Quantum Materials Database"}, "ground_state": {"method": "r²SCAN+rVV10", "program": "dft", "energy_above_hull_meV_per_atom": 45, "magnetic_order": "none"}, "notes_on_the_results": {"notes": ["Every transition is moved up by 0.52 eV, which makes the least direct gap 2.09 eV, as in HSE06. The band gap in HSE06 is 1.68 eV, and without phonons nothing is absorbed between the two.", "The transition across r²SCAN+rVV10's least direct gap, at a point near k = (1, 0, 0.25), is weak: its Kane energy 2|p|²/m is 0.67 eV, as a mean over polarisations (1.0 across c and 0.00 along c). That is summed over the 2 transitions within about 0.03 eV of the lowest. The first transition at that point whose mean Kane energy is 1 eV or more lies 0.28 eV higher. But absorption is strong just above that gap, so the transition across the least direct gap doesn't describe the edge.", "Up to 9 eV, the mean ε₂, smoothed by 0.1 eV, has peaks of 7.2 at 2.2 eV, 8.5 at 3.5 eV and 7.2 at 5.6 eV.", "Light of 589 nm lies above the direct gap, so the index there is the real part of a complex one, which we haven't tested and which can change fast with the wavelength. The mean index doesn't rise from 656 nm to 486, where it is 3.36 and 3.05, so it has no Abbe number.", "Sunlight (AM1.5G) offers 23.0 mA/cm² above the band gap of 1.68 eV, of which a film 500 nm thick on a mirror, with no reflection at its front, absorbs 12.8 by direct transitions. With only the radiative loss of a perfect absorber with that gap, a film's efficiency would be 16.1%. With so indirect a gap a real film also absorbs with a phonon's help, as silicon does, and could be far more efficient.", "Local fields would lower the index and the absorption most for light polarised perpendicular to its chains. If p, d or f levels of Au and W form a band edge, spin–orbit coupling mixes them, which can brighten a weak or forbidden transition, though not one that parity forbids."]}, "run_times": {"this_property": ["HSE06 single point with band energies, 2 runs (11 atoms, 5×5×5 k-mesh): 37 s (bands at 1 k-point) and 57 s (bands at 6 k-points) on 16 vCPUs (Intel Xeon).", "r²SCAN+rVV10 single point with independent-particle optics (11 atoms, 96 k-points, 48-point k-mesh for the optics, 98 bands, k·p interpolation between the k-points): 50 s on 4 vCPUs (Intel Xeon).", "r²SCAN+rVV10 single point with independent-particle optics (11 atoms, 96 k-points, 1 k-point for the optics, 23 empty bands): 47 s on 4 vCPUs (Intel Xeon).", "Together these used 32 vCPU-minutes."]}}